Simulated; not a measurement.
{"formula": "AgAuF3", "space_group": "P2_1/c", "property": "Mössbauer parameters", "of": {"nucleus": "197Au"}, "method": {"name": "r²SCAN", "program": "dft", "known_error": "Those of linear gold(I) were 11 to 38% too small, and those of square-planar gold(III) up to 1.9 mm/s off, most of all where the measured one is near zero."}, "notes": ["Spin–orbit coupling is left out, which can move the gradients at and beside Au. In our tests it moved some heavy elements' by next to nothing, and Bi's in Bi₂Se₃ by over half.", "The remaining notes are on the crystal's structure and ground state.", "r²SCAN puts Cu's and Ag's filled d levels too high, so such a compound's gap is typically 1 to 2 eV too narrow, and can close."], "values": {"sites": {"Au": {"isomer_shift_mm_per_s": null, "quadrupole_splitting_mm_per_s": -0.85, "Vzz_1e21_V_per_m2": -7.45, "asymmetry": 0.66, "Vzz_axis": "at 84° to its shortest bond (to F)"}}}, "structure": {"cell": {"a": 6.719, "b": 3.324, "c": 13.888, "beta": 107.95}, "sites": [["Ag", "4e", 0.1261, 0.1409, 0.1464], ["Au", "4e", 0.3853, 0.1817, 0.4218], ["F", "4e", 0.1481, 0.2363, 0.4757], ["F", "4e", 0.1873, 0.0044, 0.7984], ["F", "4e", 0.3944, 0.6389, 0.1427]], "relaxed_in": "r²SCAN", "starting_structure": "a calculated one from the Alexandria database"}, "ground_state": {"method": "r²SCAN", "program": "dft", "energy_above_hull_meV_per_atom": 39, "magnetic_order": "none"}, "notes_on_the_results": {"notes": ["The parameters are for atoms at rest. Velocities are for the γ ray of 77.3 keV. The splitting has the sign of eQVzz, for the ground level's tabulated quadrupole moment Q of +547 mb (Stone, IAEA, INDC(NDS)-0833, 2021).", "At Au the isomer shift comes out as −0.35 mm/s.", "By Löwdin's projections in the DFT code, Au's d orbitals hold 9.16 electrons, and dxy + dx²−y² − (dxz + dyz)/2 − dz² is −0.60, with z along the axis of Vzz. These counts move charge from anions to cations, so they compare only between sites with like neighbours, and to about 0.03 electron. A positive imbalance makes Vzz more positive, but uneven p orbitals, which aren't counted, often outweigh it.", "The isomer shift is against a source in Pt, from the density at the nucleus by a straight line that is fitted to the measured shifts of 12 sites. It misses those by nearly a fifth of their range, so the shift isn't given as a value."]}, "run_times": {"this_property": ["r²SCAN single point with electric field gradients (20 atoms, 140 k-points): 96 s on 4 vCPUs (Intel Xeon).", "r²SCAN single point (20 atoms, 140 k-points): 13 s on 16 vCPUs (AMD EPYC).", "Together these used 9.9 vCPU-minutes."]}}